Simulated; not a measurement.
{"subject": "A step of wet etching: the Ge–Si bond of GeH(OH)₂–SiH₃, attacked in water by water, with 3 further water molecules", "context": "The cluster is a free molecule that stands for one site of SiGe, with no lattice to hold it. The etchant is met in rinses and every aqueous bath. Clusters and etchants are crossed systematically, so this needn't be a workable etch, and one step's rate isn't a film's etch rate.", "cluster_smiles": "[OH][GeH:1]([OH])[SiH3:2]", "etchant_smiles": "[OH2:3]", "numbered_atoms": "1 is the centre, 2 leaves it, and 3 or an atom like it attacks. Protons on N, O, S and halogens are free to move, so the names are of the starting forms.", "total_charge": 0, "method": {"search": "A learned potential (OrbMol-v2), with a correction for the solvent that we fitted to DFT, searched at random for the complexes, intermediates and saddles, with protons passing directly or by way of the other molecules. It kept only paths on which the named etchant breaks the named bond, though a water may bind the centre too, and which leave the cluster's other bonds whole. So an attack by another of the molecules, on another bond or on a capping group may be faster. Most of that search ran on a quicker network that we taught to copy the potential, which then refined the lowest. All structures are closed shells, so no path by way of radicals, or of the solid's own electrons and holes, was searched.", "structures_and_vibrations": "B3LYP-D4 in PySCF, in a C-PCM continuum of water with SMD's radii (but at least 2 Å for metals), then converged the lowest candidates, followed each saddle downhill to both its ends by relaxations in short steps, and gave the vibrations, by differences of its forces. Its basis is def2-SVP on H to F, and def2-TZVP on heavier atoms without the main groups' f functions, with diffuse functions on N, chalcogens and halogens. Every structure, vibration and energy here is from DFT or beyond. ", "energies": "Final energies are single points by PySCF, in the def2-TZVPD basis with density fitting, in SMD's continuum of water at 25 °C, with SMD18's radii for Br and I and at least 2 Å for each metal. Elements past Kr have def2's scalar-relativistic core potentials, and there is no other relativity, no spin–orbit coupling and no counterpoise correction. The second continuum is C-PCM, with 1.2 times the van der Waals radii (1.32 Å for H, and at least 2.4 Å for metals) and no surface tensions. The values in a vacuum are on the same structures. There most ions with two or more negative charges don't bind their last electrons, which only the basis holds in. CCSD(T) is a composite estimate of its basis limit in a vacuum, with ωB97M-V's solvation energy added: Hartree–Fock in quadruple zeta, MP2's correlation extrapolated from triple and quadruple zeta (both by PySCF), and Psi4's DLPNO-CCSD(T) less its local MP2 in triple zeta, with its normal cut-offs, but for a tight one on pairs and looser ones on triples. The bases are jun-cc-pV(n+d)Z for H, B to F and Al to Cl, cc-pwCVnZ for the d block, and aug-cc-pwCVnZ less its highest diffuse shell for the heavier p block, with core potentials from Cu on. The d block's outer cores and the heavier p block's d shells are correlated, and other cores are frozen. On 14 small reactions of ours, the local approximation was 0.014 eV (0.6% of their mean size) from canonical CCSD(T) on average, and at most 0.04 eV (3%), and bound every complex a little too weakly.", "charges_and_bond_orders": "Charges, Wiberg's bond orders (both in intrinsic atomic orbitals) and frontier levels are ωB97M-V's in SMD. Atoms are numbered by their lines in that point's own structure, and angles are in degrees.", "free_energies": "A free energy adds to each method's energy the zero-point and thermal terms of a rigid rotor and harmonic oscillator, with Grimme's free-rotor entropy for soft modes, at 1 mol/L. Each state is the lowest arrangement that was found for it, with no symmetry number or entropy of conformers, so values are for one bond. Changes of conformer and of hydrogen bonds, the moves of protons away from an intermediate's centre or within the reactants' and products' complexes, and a metal's uptake of water are all taken to be fast.", "barriers_and_rates": "The barrier is the largest rise in free energy along the path, from the separate reactants, their complex, or any intermediate that is reached before that rise's top. B3LYP-D4, with estimated thermal terms, judges which minima off the path are so reached. But where such a minimum seemed deep enough to raise the barrier, and its way in lay within about 30 kJ/mol of that top, ωB97M-V at 25 °C settles it for all methods. Every method's barrier is along the path that is lowest by ωB97M-V, which needn't be its own lowest. Rates are Eyring's, with no tunnelling or recrossing. The continuum is that of pure water at 25 °C at every temperature, which is a rough stand-in for a hot or concentrated bath, and its own entropy is counted in the energy. Bringing molecules together costs a gas's entropy here, so a barrier from the separate reactants probably grows too fast with temperature, by roughly 15 kJ/mol in 100 K, and these rates give no reliable activation energy."}, "known_errors": "These calculations missed their check against measurements, in every method. On 31 measured rates of molecules in water, ωB97M-V's barriers are 13 kJ/mol (17%) off on average, which is over a hundredfold in rate. It orders 49 of 53 clearly different pairs of molecules' rates rightly, but its differences are about as far off as the measured ones are large. Against 19 etch rates of Si, Ge and their compounds, each taken as one site's barrier, it's 27 kJ/mol (30%) off, and orders only 16 of 21 clear pairs rightly, so it doesn't predict selectivities. Its 22 activation energies are 30 kJ/mol (51%) too low on average. No molecule tested an oxidation, fluoride's attack on Si, or any bond of Si or Ge but Si–O, and nothing tested HfO₂, ZrO₂, a low-k film or any III–V compound but AlN. For bonds of Ge, ωB97M-V rightly makes SiGe slower than Si in TMAH, but with a barrier 40 kJ/mol (46%) too high. That of Ge in H₂O₂ is 57 (83%) too high, which wrongly makes it slower than Si there, though it really etches far faster. In our own tests, three new searches in place of the one, with an earlier and less thorough way of following them up, moved 102 barriers by 4 kJ/mol (6%) on average, 13 of them by over 10, and by at most 26. Converging and vibrating the structures again in a triple-zeta basis on every atom moved 21 smaller cases' barriers by 1.2 kJ/mol (1.4%) on average, and by at most 4. The forces leave out the grid's response. Adding it, on a finer grid, moved 34 structures' free energies by 0.3 kJ/mol on average (0.4% of a typical barrier), and by at most 3.", "separate_reactants": {"about": "The zero of every level is the cluster alone at 1 mol/L, and the etchant together with its waters at 13.8 mol/L, which is pure water's 55.3 shared among such clusters, each in the continuum.", "cluster": {"centre": "Ge2", "centre's_charge": 1.02, "centre's_neighbours": [{"atoms": "Ge2–Si4", "group": "SiH₃, which leaves", "length_ang": 2.389, "bond_order": 0.96, "charge": 0.44}, {"atoms": "Ge2–O1", "group": "OH", "length_ang": 1.821, "bond_order": 0.75, "charge": -0.89, "hydrogen_bonds_accepted": 0, "angle_from_the_leaving_atom": 106}, {"atoms": "Ge2–O3", "group": "OH", "length_ang": 1.821, "bond_order": 0.75, "charge": -0.89, "hydrogen_bonds_accepted": 0, "angle_from_the_leaving_atom": 106}, {"atoms": "Ge2–H6", "group": "H", "length_ang": 1.54, "bond_order": 0.91, "charge": -0.11, "angle_from_the_leaving_atom": 122}], "highest_filled_eV": -10.414, "lowest_empty_eV": 0.973}, "etchant_with_its_waters": {"molecules": "4 H₂O", "highest_filled_eV": -11.552}}, "mechanism": "direct: no adduct of the new group was found to lie on the path", "lowest_path_found": [{"point": "the reactants' complex", "molecules": "GeSiH₆O₂ + 4 H₂O", "free_energy_at_25_C_kJ_per_mol": {"ωB97M-V": 12.9, "PBE0-D3(BJ)": 7.5, "r²SCAN-D4": 6.0, "LC-ωPBE-D3(BJ)": 13.0, "CCSD(T)": 14.1, "ωB97M-V in C-PCM": 9.6}, "energy_without_thermal_terms_by_ωB97M-V_kJ_per_mol": -37.1, "centre": "Ge2", "centre's_charge": 0.99, "centre's_neighbours": [{"atoms": "Ge2–Si4", "group": "SiH₃, which leaves", "length_ang": 2.394, "bond_order": 0.95, "charge": 0.43}, {"atoms": "Ge2–O1", "group": "OH", "length_ang": 1.82, "bond_order": 0.74, "charge": -0.86, "hydrogen_bonds_accepted": 1, "angle_from_the_leaving_atom": 105}, {"atoms": "Ge2–O3", "group": "OH", "length_ang": 1.821, "bond_order": 0.74, "charge": -0.86, "hydrogen_bonds_accepted": 1, "angle_from_the_leaving_atom": 112}, {"atoms": "Ge2–H10", "group": "H", "length_ang": 1.537, "bond_order": 0.92, "charge": -0.09, "angle_from_the_leaving_atom": 121}]}, {"point": "saddle 1", "what": "Between the two ends of its descents, Ge2–O8 forms, Ge2–Si4 breaks and H22 moves from O8 to O7.", "unstable_mode_per_cm": "73i", "that_mode_mostly_changes": ["Ge2–Si4"], "free_energy_at_25_C_kJ_per_mol": {"ωB97M-V": 165.2, "PBE0-D3(BJ)": 156.1, "r²SCAN-D4": 152.5, "LC-ωPBE-D3(BJ)": 176.5, "CCSD(T)": 180.3, "ωB97M-V in C-PCM": 172.5}, "energy_without_thermal_terms_by_ωB97M-V_kJ_per_mol": 116.3, "centre": "Ge2", "centre's_charge": 1.46, "centre's_neighbours": [{"atoms": "Ge2–Si4", "group": "SiH₃, which leaves", "length_ang": 3.456, "bond_order": 0.13, "charge": -0.28}, {"atoms": "Ge2–O1", "group": "OH", "length_ang": 1.807, "bond_order": 0.72, "charge": -0.83, "hydrogen_bonds_accepted": 1, "angle_from_the_leaving_atom": 76}, {"atoms": "Ge2–O3", "group": "OH", "length_ang": 1.797, "bond_order": 0.74, "charge": -0.84, "hydrogen_bonds_accepted": 1, "angle_from_the_leaving_atom": 72}, {"atoms": "Ge2–O8", "group": "OH", "length_ang": 1.815, "bond_order": 0.71, "charge": -0.82, "hydrogen_bonds_accepted": 1, "angle_from_the_leaving_atom": 167}, {"atoms": "Ge2–H10", "group": "H", "length_ang": 1.523, "bond_order": 0.88, "charge": -0.08, "angle_from_the_leaving_atom": 82}]}, {"point": "intermediate 1", "what": "an intermediate with the bond broken and a new group on the centre", "molecules": "GeH₄O₃ + SiH₃⁻ + H₃O⁺ + 2 H₂O", "free_energy_at_25_C_kJ_per_mol": {"ωB97M-V": 156.3, "PBE0-D3(BJ)": 146.6, "r²SCAN-D4": 140.2, "LC-ωPBE-D3(BJ)": 167.2, "CCSD(T)": 168.7, "ωB97M-V in C-PCM": 170.1}, "energy_without_thermal_terms_by_ωB97M-V_kJ_per_mol": 111.8, "centre": "Ge2", "centre's_charge": 1.5, "centre's_neighbours": [{"atoms": "Ge2–Si4", "group": "SiH₃, which leaves", "length_ang": 4.199, "bond_order": 0, "charge": -0.24}, {"atoms": "Ge2–O1", "group": "OH", "length_ang": 1.801, "bond_order": 0.74, "charge": -0.84, "hydrogen_bonds_accepted": 1, "angle_from_the_leaving_atom": 143}, {"atoms": "Ge2–O3", "group": "OH", "length_ang": 1.803, "bond_order": 0.72, "charge": -0.85, "hydrogen_bonds_accepted": 1, "angle_from_the_leaving_atom": 75}, {"atoms": "Ge2–O6", "group": "OH", "length_ang": 1.783, "bond_order": 0.78, "charge": -0.84, "hydrogen_bonds_accepted": 1, "angle_from_the_leaving_atom": 46}, {"atoms": "Ge2–H10", "group": "H", "length_ang": 1.524, "bond_order": 0.89, "charge": -0.08, "angle_from_the_leaving_atom": 98}]}, {"point": "saddle 2", "what": "Between the two ends of its descents, H18 moves from O6 to Si4 and H21 moves from O8 to O6.", "unstable_mode_per_cm": "785i", "that_mode_mostly_changes": ["Si4–H18", "O6–H18"], "free_energy_at_25_C_kJ_per_mol": {"ωB97M-V": 156.0, "PBE0-D3(BJ)": 143.1, "r²SCAN-D4": 132.6, "LC-ωPBE-D3(BJ)": 163.1, "CCSD(T)": 167.5, "ωB97M-V in C-PCM": 166.5}, "energy_without_thermal_terms_by_ωB97M-V_kJ_per_mol": 119.7, "note": "By ωB97M-V, with the thermal terms, it lies under a neighbouring minimum, and so is no barrier from that side.", "centre": "Ge2", "centre's_charge": 1.49, "centre's_neighbours": [{"atoms": "Ge2–Si4", "group": "SiH₃, which leaves", "length_ang": 4.155, "bond_order": 0, "charge": -0.1}, {"atoms": "Ge2–O1", "group": "OH", "length_ang": 1.808, "bond_order": 0.71, "charge": -0.85, "hydrogen_bonds_accepted": 1, "angle_from_the_leaving_atom": 76}, {"atoms": "Ge2–O3", "group": "OH", "length_ang": 1.807, "bond_order": 0.73, "charge": -0.84, "hydrogen_bonds_accepted": 1, "angle_from_the_leaving_atom": 142}, {"atoms": "Ge2–O6", "group": "OH", "length_ang": 1.77, "bond_order": 0.82, "charge": -0.87, "hydrogen_bonds_accepted": 1, "angle_from_the_leaving_atom": 42}, {"atoms": "Ge2–H10", "group": "H", "length_ang": 1.525, "bond_order": 0.88, "charge": -0.09, "angle_from_the_leaving_atom": 100}], "other_changing_bonds": [{"atoms": "Si4–H18", "length_ang": 1.945, "bond_order": 0.43}, {"atoms": "O6–H18", "length_ang": 1.15, "bond_order": 0.48}, {"atoms": "O6–H21", "length_ang": 1.509, "bond_order": 0.21}, {"atoms": "O8–H21", "length_ang": 1.042, "bond_order": 0.62}]}, {"point": "the products' complex", "molecules": "GeH₄O₃ + SiH₄ + 3 H₂O", "free_energy_at_25_C_kJ_per_mol": {"ωB97M-V": -14.1, "PBE0-D3(BJ)": -2.7, "r²SCAN-D4": -14.2, "LC-ωPBE-D3(BJ)": -7.7, "CCSD(T)": -8.5, "ωB97M-V in C-PCM": -10.2}, "energy_without_thermal_terms_by_ωB97M-V_kJ_per_mol": -53.7, "centre": "Ge2", "centre's_charge": 1.49, "centre's_neighbours": [{"atoms": "Ge2–Si4", "group": "SiH₄, which leaves", "length_ang": 4.455, "bond_order": 0, "charge": 0.57}, {"atoms": "Ge2–O1", "group": "OH", "length_ang": 1.816, "bond_order": 0.7, "charge": -0.85, "hydrogen_bonds_accepted": 1}, {"atoms": "Ge2–O3", "group": "OH", "length_ang": 1.776, "bond_order": 0.81, "charge": -0.9, "hydrogen_bonds_accepted": 0}, {"atoms": "Ge2–O7", "group": "OH", "length_ang": 1.782, "bond_order": 0.79, "charge": -0.89, "hydrogen_bonds_accepted": 0}, {"atoms": "Ge2–H10", "group": "H", "length_ang": 1.521, "bond_order": 0.9, "charge": -0.09}]}], "barrier": {"at_25_C_kJ_per_mol": {"ωB97M-V": 165.2, "PBE0-D3(BJ)": 156.1, "r²SCAN-D4": 152.5, "LC-ωPBE-D3(BJ)": 176.5, "CCSD(T)": 180.3, "ωB97M-V in C-PCM": 172.5}, "range_over_the_methods_kJ_per_mol": 27.8, "that_range_as_percent_of_ωB97M-V's_barrier": 17, "by_ωB97M-V_it_runs": "from the separate reactants to saddle 1", "its_parts_by_ωB97M-V_kJ_per_mol": {"energy_in_a_vacuum": 147.3, "the_continuum": -31.0, "zero_point_energy": 2.9, "thermal_enthalpy": -3.5, "minus_T_times_entropy": 49.5}, "the_same_rise_by_the_structures'_B3LYP-D4_kJ_per_mol": 173.2}, "rates": [{"celsius": 25, "barrier_by_ωB97M-V_kJ_per_mol": 165.2, "log10_of_the_rate_per_second_in_pure_water": {"ωB97M-V": -16.1, "PBE0-D3(BJ)": -14.5, "r²SCAN-D4": -13.9, "LC-ωPBE-D3(BJ)": -18.1, "CCSD(T)": -18.8, "ωB97M-V in C-PCM": -17.4}}, {"celsius": 80, "barrier_by_ωB97M-V_kJ_per_mol": 174.8, "log10_of_the_rate_per_second_in_pure_water": {"ωB97M-V": -13.0, "PBE0-D3(BJ)": -11.6, "r²SCAN-D4": -11.1, "LC-ωPBE-D3(BJ)": -14.7, "CCSD(T)": -15.2, "ωB97M-V in C-PCM": -14.1}}, {"celsius": 160, "barrier_by_ωB97M-V_kJ_per_mol": 189.1, "log10_of_the_rate_per_second_in_pure_water": {"ωB97M-V": -9.8, "PBE0-D3(BJ)": -8.7, "r²SCAN-D4": -8.3, "LC-ωPBE-D3(BJ)": -11.2, "CCSD(T)": -11.7, "ωB97M-V in C-PCM": -10.7}}], "net_reaction": {"about": "That bond's reaction with the neutral reagent, between separate molecules in the continuum with no explicit water, each at 1 mol/L but for water, which is pure. Against eight measured equilibria, ωB97M-V's net reactions are 28 kJ/mol (109%) too favourable for the four in which HF replaces a borate's OH, and 6 (47%) off on average for the rest.", "smiles": "O + [OH][GeH]([OH])[SiH3] >> [OH][GeH]([OH])[OH] + [SiH4]", "free_energy_at_25_C_kJ_per_mol": {"ωB97M-V": -41.2, "PBE0-D3(BJ)": -27.7, "r²SCAN-D4": -39.7, "LC-ωPBE-D3(BJ)": -33.9, "CCSD(T)": -36.7, "ωB97M-V in C-PCM": -42.2}, "energy_without_thermal_terms_by_ωB97M-V_kJ_per_mol": -25.4}, "other_saddles_or_held_points": {"about": "These are the structures' own B3LYP-D4 energies, with no thermal terms, above the reactants' complex. None is on the paths above.", "list": [{"between": ["an adduct", "a side reaction's product"], "is_a_saddle": true, "energy_kJ_per_mol": 89.9, "changing_bonds_ang": ["Ge–O 2.46", "O–H 1.12", "O–H 1.34", "O–H 1.11", "O–H 1.35"]}, {"between": ["the reactants' complex", "an adduct"], "is_a_saddle": true, "energy_kJ_per_mol": 90.0, "changing_bonds_ang": ["O–H 1.13", "Ge–O 2.20", "O–H 1.27", "O–H 1.31", "O–H 1.16"]}, {"between": ["the reactants' complex", "an adduct"], "is_a_saddle": true, "energy_kJ_per_mol": 90.8, "changing_bonds_ang": ["Ge–O 2.46", "O–H 1.12", "O–H 1.33", "O–H 1.11", "O–H 1.36"]}, {"between": ["an adduct", "an adduct"], "is_a_saddle": true, "energy_kJ_per_mol": 93.9, "changing_bonds_ang": ["O–H 1.24", "O–H 1.19"]}, {"between": ["an adduct", "an adduct"], "is_a_saddle": true, "energy_kJ_per_mol": 95.0, "changing_bonds_ang": ["O–H 1.21", "O–H 1.21"]}, {"between": ["the reactants' complex", "an adduct"], "is_a_saddle": true, "energy_kJ_per_mol": 95.7, "changing_bonds_ang": ["Ge–O 2.05", "O–H 1.17", "O–H 1.40", "O–H 1.08", "O–H 1.25"]}, {"between": ["intermediate 1", "a side reaction's product"], "is_a_saddle": true, "energy_kJ_per_mol": 170.6, "changing_bonds_ang": ["Ge–Si 3.36", "O–H 1.02"]}, {"between": ["the products' complex", "an intermediate with the bond broken and a new group on the centre"], "is_a_saddle": true, "energy_kJ_per_mol": 177.8, "changing_bonds_ang": ["Si–H 2.25", "O–H 1.20", "O–H 1.22", "O–H 1.03"]}, {"between": ["the reactants' complex", "an intermediate with the bond broken and a new group on the centre"], "is_a_saddle": true, "energy_kJ_per_mol": 188.7, "changing_bonds_ang": ["Ge–Si 3.36"]}, {"between": ["the reactants' complex", "the products' complex"], "is_a_saddle": true, "energy_kJ_per_mol": 189.4, "changing_bonds_ang": ["Ge–Si 3.53", "O–H 1.52", "O–H 1.03"]}]}, "starts_in_the_search": 8666, "series": ["Ge–SiH₃, with H or OH on the centre, in which what changes is the number of OH groups on the centre", "GeH(OH)₂–SiH₃ with each etchant"], "structures_ang": {"the separate cluster": ["O 0.679 1.794 0.522", "Ge 0.283 0.341 -0.503", "O 1.785 -0.688 -0.559", "Si -1.330 -0.910 0.736", "H 1.128 2.487 0.011", "H -0.002 0.835 -1.933", "H 2.411 -0.379 -1.233", "H -2.564 -0.099 0.873", "H -1.626 -2.170 0.012", "H -0.765 -1.211 2.075"], "the reactants' complex": ["O -1.128 -0.980 -0.185", "Ge 0.007 -0.702 1.210", "O 1.425 0.229 0.547", "Si -1.237 0.595 2.792", "O 0.437 2.660 -0.243", "O 2.450 -1.018 -1.646", "O -1.777 1.429 -1.284", "O 0.167 -2.454 -2.095", "H -0.715 -1.561 -0.876", "H 0.632 -2.047 1.613", "H 1.153 1.140 0.265", "H -0.322 1.053 3.866", "H -1.825 1.762 2.091", "H -2.314 -0.246 3.369", "H 0.927 3.069 -0.972", "H -0.389 2.300 -0.656", "H 3.234 -1.517 -1.373", "H 2.142 -0.549 -0.828", "H -2.610 1.715 -0.879", "H -1.605 0.526 -0.910", "H 1.052 -2.024 -1.974", "H 0.296 -3.378 -1.834"], "saddle 1": ["O 0.992 1.037 0.658", "Ge -0.689 1.343 0.071", "O -1.227 0.120 -1.131", "Si 1.243 1.694 -2.773", "O -1.523 -2.457 -0.323", "O 1.456 -1.223 2.107", "O -1.053 -1.695 2.065", "O -1.671 0.749 1.476", "H 1.645 1.268 -0.028", "H -0.996 2.809 -0.202", "H -0.669 0.332 -1.925", "H 2.002 0.938 -3.855", "H 1.242 3.067 -3.433", "H 2.440 1.934 -1.845", "H -0.830 -3.021 -0.701", "H -1.388 -1.560 -0.726", "H 1.401 -0.408 1.546", "H 1.986 -1.856 1.597", "H -1.239 -2.116 1.138", "H -0.027 -1.609 2.129", "H -1.729 1.386 2.206", "H -1.365 -0.732 1.949"], "intermediate 1": ["O 0.853 1.103 2.432", "Ge 0.198 1.659 0.849", "O -1.439 0.937 0.636", "Si -0.053 0.669 -3.223", "O -1.575 -1.491 -0.611", "O 1.229 0.734 -0.274", "O 0.846 -1.792 0.170", "O 0.792 -1.618 2.721", "H 0.570 1.659 3.177", "H 0.194 3.176 0.703", "H -2.163 1.477 0.991", "H -1.081 -0.469 -3.230", "H 0.623 0.312 -4.541", "H -0.981 1.753 -3.759", "H -1.493 -1.264 -1.556", "H -1.674 -0.615 -0.163", "H 0.841 -0.630 2.755", "H 0.891 0.800 -1.257", "H 1.127 -0.831 -0.032", "H -0.137 -1.801 -0.146", "H 1.599 -1.936 3.157", "H 0.833 -1.833 1.200"], "saddle 2": ["O 0.853 -1.094 -1.293", "Ge -0.311 0.185 -1.822", "O -1.960 -0.553 -1.875", "Si 2.304 2.203 0.700", "O -2.834 -1.563 0.503", "O -0.417 1.269 -0.426", "O 1.143 -1.441 1.402", "O -1.045 -0.096 1.624", "H 1.119 -1.703 -2.000", "H 0.087 0.793 -3.163", "H -2.140 -1.030 -2.702", "H 2.416 3.364 1.669", "H 3.485 2.507 -0.201", "H 2.921 1.106 1.555", "H -2.628 -1.256 -0.417", "H -3.748 -1.286 0.673", "H -1.799 -0.703 1.282", "H 0.597 1.678 -0.070", "H 1.138 -1.401 0.413", "H 1.865 -0.846 1.667", "H -0.849 0.539 0.822", "H -0.197 -0.671 1.658"], "the products' complex": ["O -1.463 0.117 2.357", "Ge 0.079 0.973 1.924", "O -0.400 2.058 0.602", "Si 2.666 0.763 -1.696", "O -2.318 -1.286 0.182", "O 0.251 -2.173 -0.244", "O 1.274 -0.248 1.423", "O -1.659 0.802 -1.474", "H -1.357 -0.463 3.129", "H 0.658 1.788 3.071", "H -0.832 1.599 -0.165", "H 3.477 -0.285 -1.031", "H 2.588 1.965 -0.834", "H 3.309 1.128 -2.984", "H -3.158 -1.758 0.284", "H -2.138 -0.827 1.040", "H 0.478 -1.971 -1.164", "H -0.712 -1.976 -0.172", "H 0.915 -0.926 0.793", "H 1.304 0.244 -1.966", "H -1.978 0.003 -0.992", "H -0.981 0.471 -2.083"]}, "run_times": ["search by a learned potential (OrbMol-v2) plus a model of solvation, 2 runs (12 to 22 atoms): 287 to 1,525 s each on 16 vCPUs (AMD EPYC).", "convergence of saddles, with the descents to their ends, by B3LYP-D4 in C-PCM water, in PySCF, 17 runs (22 atoms): 54 to 945 s each on 8 vCPUs (AMD EPYC, Intel Xeon).", "relaxation of the lowest candidates by B3LYP-D4 in C-PCM water, in PySCF, 3 runs (22 atoms): 267 to 389 s each on 8 vCPUs (AMD EPYC, Intel Xeon).", "vibrations by B3LYP-D4 in C-PCM water, in PySCF, 5 runs (22 atoms): 366 to 452 s each on 16 vCPUs (AMD EPYC, Intel Xeon).", "search by a learned potential (OrbMol-v2) plus a model of solvation, 4 runs (3 to 10 atoms): 10 to 291 s each on 4 vCPUs (AMD EPYC).", "relaxation of the lowest candidates by B3LYP-D4 in C-PCM water, in PySCF, 5 runs (3 to 12 atoms): 15 to 133 s each on 4 vCPUs (AMD EPYC).", "vibrations by B3LYP-D4 in C-PCM water, in PySCF, 5 runs (3 to 12 atoms): 7 to 235 s each on 4 vCPUs (AMD EPYC, Intel Xeon).", "def2-TZVPD single points in PySCF, in four functionals in SMD water, and in ωB97M-V also in C-PCM and a vacuum, 10 runs (3 to 22 atoms): 18 to 620 s each on 4 vCPUs (AMD EPYC, Intel Xeon)."]}